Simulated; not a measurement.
{"formula": "Zr5CuZn4", "space_group": "P4/mmm", "property": "optical response and colour of a metal", "method": {"name": "r²SCAN", "program": "dft", "known_error": "In our tests on 21 metals, its reflectance near 633 nm missed the measured one by 4 percentage points in the median, but by 19 to 28 in copper, TiN and AuAl₂, and in an earlier test by 38 in VN."}, "notes": ["The spectrum is that of independent particles, without local fields or spin–orbit coupling. The free electrons' damping isn't calculated, but taken as 0.1 eV. The transitions between bands are smeared by 0.1 eV, and their lifetimes, which would smooth peaks and dips, are left out.", "A reflectance is a flat surface's at normal incidence, and the colour is that of its mirror reflection in daylight. They and ε are means over polarisations. The film is free-standing and has that mean ε, and the sunlight is AM1.5G. The sphere is far smaller than the wavelength, and a value for a range is a mean over photon energy.", "The lowest plasmon is taken as the first energy at which ε₁ rises through zero with an ε₂ under 2, or under 5 if that zero is sharp. The strongest peak of energy loss can lie far higher. Over 8 eV ε₁ often grazes zero, so the plasmon can be many eV wide, and another zero could have counted. Its energy hasn't been tested against measurement."], "structure": {"cell": {"a": 3.3, "c": 16.646}, "sites": [["Zr", "1a", 0, 0, 0], ["Zr", "2g", 0, 0, 0.2015], ["Zr", "2g", 0, 0, 0.403], ["Cu", "1d", 0.5, 0.5, 0.5], ["Zn", "2h", 0.5, 0.5, 0.1007], ["Zn", "2h", 0.5, 0.5, 0.3028]], "relaxed_in": "r²SCAN", "starting_structure": "a calculated one from the Alexandria database"}, "values": {"unscreened_plasma_energy_of_free_electrons_eV": 2.54, "least_unscreened_plasma_energy_over_polarisations_eV": 2.1, "polarisation_of_plasmon_and_onset": "across c", "lowest_plasmon_eV": 15.09, "interband_onset_eV": null, "reflectance_percent": {"450 nm": 52, "550 nm": 55, "633 nm": 55, "650 nm": 54}, "permittivity_at_633_nm": {"ε1": 4.5, "ε2": 26}, "interband_ε2": {"0.5 eV": 54, "0.75 eV": 41, "1 eV": 30, "1.25 eV": 25, "1.5 eV": 23, "2 eV": 25, "3 eV": 15, "5 eV": 7.2}, "colour_CIELAB": {"L*": 79, "a*": -1, "b*": 3, "C*": 3}, "sunlight_absorbed_by_an_opaque_piece_percent": 45, "daylight_through_a_10_nm_film_percent": 20, "width_of_hyperbolic_range_eV": 0.0, "absorption_of_a_small_sphere_in_water_um2_per_um3": {"400 to 700 nm": 14, "700 to 1350 nm": 5.0}, "mean_interband_ε2_from_800_to_2500_nm": 33}, "ground_state": {"method": "r²SCAN", "program": "dft", "energy_above_hull_meV_per_atom": 21, "magnetic_order": "none"}, "notes_on_the_results": {"notes": ["The free electrons' plasma energy is 2.54 eV (2.7 across c and 2.1 along c). The plasmon is given for light polarised across c, where the crystal conducts best. That polarisation's ε₁ first rises through zero at 0.44 eV, but with an ε₂ of 63 that is too damped to count as a plasmon. The lowest zero that is sharp, or has little loss, is the plasmon at 15.09 eV.", "Up to 8 eV, the mean ε₂ of the transitions between bands has a local peak of 9.1 at 7.7 eV. For light polarised across c, the ε₂ of the transitions between bands is already over 1 at 0.3 eV, the lowest energy that is looked at, so no onset is given. A clear window, in which it stays under 1 just above the plasmon, is looked for only where the plasmon lies under 5 eV.", "The absorption of a small sphere of it in water has no strong, clear peak between 0.5 and 5 eV, but rises to 66 μm² per μm³ by 5 eV. The sphere's plasmon needs ε₁ near −3.5 and a small ε₂.", "From 4.09 eV to 4.54 eV, ε₁ is negative for one polarisation and positive for another, and that is the widest of several such stretches. But to count as hyperbolic it has to be larger in size than ε₂ in both, and no such range is 0.05 eV wide. Within that stretch it comes nearest at 4.26 eV, where ε is −0.56 + 9.0i across c and 0.55 + 8.4i along c."]}, "run_times": {"this_property": ["r²SCAN single point with independent-particle optics (10 atoms, 324 k-points, 162-point k-mesh for the optics, 144 bands, k·p interpolation between the k-points): 81 s on 4 vCPUs (AMD EPYC)."]}}